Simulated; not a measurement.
{"formula": "VCrMnIr", "space_group": "F-43m", "property": "Bader charges", "method": {"name": "r²SCAN, with Bader's analysis of the density", "program": "our DFT code", "known_error": "In our tests on over 100 crystals, our DFT code's and VASP's mean charges of an element differed by 0.01 e in the median, and by about 0.3 e at most, in perchlorates, where our DFT code's match a calculation with all the electrons."}, "notes": ["A Bader charge is not an oxidation state: in a salt it's usually smaller, and in an alloy it also counts how the atoms share the space.", "Our own script averages the atoms' charges, and gives any maximum of the density on a bond between two like atoms of a non-metal or metalloid to those atoms.", "Electrons between the atoms, as in an electride, count as an atom's unless the density has a maximum there.", "The values leave out spin–orbit coupling.", "The remaining notes are on the crystal's structure and ground state.", "r²SCAN puts the magnetic metals Cr, Fe and Co too low in energy beside many of their compounds, so one that has been made can seem unstable, most of all where that element is among its competing phases.", "r²SCAN can give a metal moments that are too large, or that the real one lacks, and can choose the wrong order."], "structure": {"cell": {"a": 6.018}, "sites": [["V", "4a", 0, 0, 0], ["Cr", "4c", 0.25, 0.25, 0.25], ["Mn", "4b", 0.5, 0.5, 0.5], ["Ir", "4d", 0.75, 0.75, 0.75]], "relaxed_in": "r²SCAN", "starting_structure": "a calculated one from the Alexandria database"}, "values": {"mean_charges_e": {"V": 1.02, "Cr": 0.39, "Mn": 0.55, "Ir": -1.96}, "mean_basin_volumes_Å3": {"V": 9.9, "Cr": 11.9, "Mn": 10.8, "Ir": 21.8}}, "ground_state": {"method": "r²SCAN", "program": "our DFT code", "energy_above_hull_meV_per_atom": 59, "magnetic_order": "ferrimagnetic"}, "run_times": {"this_property": ["Our DFT code, r²SCAN single point with Bader charges (4 atoms, 16×16×16 k-mesh, spin-polarised): 97 s on 4 vCPUs (Intel Xeon)."]}}